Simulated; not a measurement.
{"formula": "PrCr2Si2C", "space_group": "P4/mmm", "property": "electric field gradients and quadrupole couplings", "method": {"name": "r²SCAN", "program": "our DFT code", "known_error": "In our tests on 74 crystals, none a known magnet or with a U, 83 quadrupole couplings lay typically 10% from the measured ones, but small ones can be far off, and in four salts with nearly degenerate d orbitals Fe's Mössbauer splittings were mostly 1.6 to 3 times too large."}, "notes": ["The gradients are for atoms at rest. Vzz is the tensor's principal value of largest size. A coupling is the size of eQVzz/h, for the isotope's tabulated quadrupole moment Q (Stone, IAEA, INDC(NDS)-0833, 2021).", "The gradients are those of the magnetic state, whose order, uneven filling of the orbitals or slight distortion can give a site a gradient or an asymmetry that the structure's symmetry forbids. Where it makes a site's atoms differ, the largest is given. An NQR line leaves out the hyperfine field of that order, which would split it.", "In our tests on five metals of lanthanides with 4f in the core, each relaxed in both codes, our DFT code's and VASP's gradients at atoms other than the lanthanide and Pt differed by up to a quarter, and small ones and their asymmetries by more.", "Any hyperfine field from the 4f moments of Pr is left out.", "The remaining notes are on the crystal's structure and ground state.", "Pr is calculated as trivalent, with its 4f electrons held in the core, so their moment and levels are left out. Its PAW file is pslibrary's, regenerated with an added f projector that was set by agreement with VASP.", "r²SCAN puts the magnetic metals Cr, Fe and Co too low in energy beside many of their compounds, so one that has been made can seem unstable, most of all where that element is among its competing phases.", "r²SCAN can give a metal moments that are too large, or that the real one lacks, and can choose the wrong order."], "caution": "Some of these results are doubtful; see the notes after them.", "values": {"sites": {"Pr": {"Vzz_1e21_V_per_m2": null}, "Cr": {"Vzz_1e21_V_per_m2": -4.88, "asymmetry": 0.4, "Vzz_axis": "at right angles to c (towards a neighbouring C)", "isotope": "53Cr", "quadrupole_coupling_size_MHz": 17.7, "highest_NQR_line_MHz": 9.08}, "Si": {"Vzz_1e21_V_per_m2": 2.11, "asymmetry": 0.0}, "C": {"Vzz_1e21_V_per_m2": 2.56, "asymmetry": 0.0}}}, "structure": {"cell": {"a": 3.997, "c": 5.521}, "sites": [["Pr", "1a", 0, 0, 0], ["Cr", "2e", 0, 0.5, 0.5], ["Si", "2h", 0.5, 0.5, 0.2259], ["C", "1b", 0, 0, 0.5]], "relaxed_in": "r²SCAN", "starting_structure": "a calculated one from the Materials Project"}, "ground_state": {"method": "r²SCAN", "program": "our DFT code", "energy_above_hull_meV_per_atom": 34, "magnetic_order_without_4f_moments": "antiferromagnetic"}, "notes_on_the_results": {"notes": ["In 10²¹ V/m², Vzz comes out as −6.21 (asymmetry 0.00) at Pr. That isn't given as a value, since the 4f electrons are frozen as a round shell, which leaves out their own gradient.", "By Löwdin's projections, Cr's d orbitals hold 5.16 electrons, and dxy + dx²−y² − (dxz + dyz)/2 − dz² is +0.21, with z along the axis of Vzz. These counts move charge from anions to cations, so they compare only between sites with like neighbours, and to about 0.03 electron. A positive imbalance makes Vzz more positive, but uneven p orbitals, which aren't counted, often outweigh it.", "At Si and C, a coarser mesh of k-points may change the gradient by up to a quarter, or by 0.04 × 10²¹ V/m² where it is small."]}, "run_times": {"this_property": ["Our DFT code, r²SCAN single point with electric field gradients, 2 runs (12 atoms, spin-polarised): 17 s (486 k-points) and 26 s (968 k-points) on 16 vCPUs (AMD EPYC).", "Our DFT code, r²SCAN single point (12 atoms, 486 k-points, spin-polarised): 25 s on 16 vCPUs (AMD EPYC).", "Together these used 18 vCPU-minutes."]}}